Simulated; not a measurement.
{"formula": "La2Pd3PtGa4", "space_group": "P-4m2", "property": "Bader charges", "method": {"name": "r²SCAN, with Bader's analysis of the density", "program": "our DFT code", "known_error": "In our tests on over 100 crystals, our DFT code's and VASP's mean charges of an element differed by 0.01 e in the median, and by about 0.3 e at most, in perchlorates, where our DFT code's match a calculation with all the electrons."}, "notes": ["Sites are numbered by element in the order of the structure's list, and are given only where an element's atoms differ by 0.05 e or more.", "A Bader charge is not an oxidation state: in a salt it's usually smaller, and in an alloy it also counts how the atoms share the space.", "Our own script averages the atoms' charges, and gives any maximum of the density on a bond between two like atoms of a non-metal or metalloid to those atoms.", "Electrons between the atoms, as in an electride, count as an atom's unless the density has a maximum there.", "The values leave out spin–orbit coupling."], "structure": {"cell": {"a": 4.4, "c": 10.109}, "sites": [["La", "2g", 0, 0.5, 0.2502], ["Pd", "1a", 0, 0, 0], ["Pd", "2g", 0, 0.5, 0.6284], ["Pt", "1b", 0.5, 0.5, 0], ["Ga", "1c", 0.5, 0.5, 0.5], ["Ga", "1d", 0, 0, 0.5], ["Ga", "2g", 0, 0.5, 0.8754]], "relaxed_in": "r²SCAN", "starting_structure": "a calculated one from the Alexandria database"}, "values": {"mean_charges_e": {"La": 1.62, "Pd": -0.96, "Pt": -1.19, "Ga": 0.2}, "charges_of_unlike_sites_e": {"Pd1": -0.67, "Pd2": -1.1, "Ga1": 0.13, "Ga2": 0.13, "Ga3": 0.28}, "mean_basin_volumes_Å3": {"La": 21.8, "Pd": 21.8, "Pt": 23.8, "Ga": 15.7}}, "ground_state": {"method": "r²SCAN", "program": "our DFT code", "energy_above_hull_meV_per_atom": 20, "magnetic_order": "none"}, "repeats": [{"of": "Bader's analysis", "report": ["The program critic2 divided VASP's r²SCAN density of our DFT code's structure among the atoms by Bader's method.", "Bader charges, in e, as each element's mean: La +1.62, Pd −0.96, Pt −1.18 and Ga +0.21.", "Where an element's atoms differ, their charges by site are: Pd1 −0.67, Pd2 −1.11, Ga1 +0.14, Ga2 +0.13 and Ga3 +0.29."]}], "run_times": {"this_property": ["Our DFT code, r²SCAN single point with Bader charges (10 atoms, 432 k-points): 40 s on 4 vCPUs (AMD EPYC)."]}}